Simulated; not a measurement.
{"material": "amorphous SiO₂/largely crystalline HfO₂ with an oxide layer of 75% Y and 25% Mo", "family": "dipole layers between amorphous silica and largely crystalline hafnia", "design": {"dopant": "Y", "codopant": "Mo", "share": 25}, "added_cations_1e14_per_cm2": {"Mo": 1.81, "Y": 5.44}, "method": "Learned potentials made this structure. NEP89 quenched the two films, and PET-MAD relaxed them, and then, with every mass set to 25 u, melted the middle of the stack at 5000 K, held it at 3200 K for 4.5 ps, cooled it to 1400 K in 9 ps and then to 100 K, and relaxed it. r²SCAN at 500 eV (PAW, Γ point, dipole correction) then relaxed it for up to 12 steps, towards 0.12 eV/Å. Atoms tagged 0 stayed where the potentials put them, and those tagged 2 moved as one body. The undoped stacks' and crystalline oxides' values were calculated beforehand in the DFT code, with the same PAW files. A threshold shift is the vacuum step of a blank, which is the same stack with a layer of HfO₂, less this stack's.", "check_against_measurements": "This method missed its check: for six elements, differences between mean shifts were 0.32 V off, where 0.25 was allowed and predicting no change gives 0.44. That supports a large change's direction, and not its size. The other quantities are unchecked. No measured shift was compared for Mo. Measured with Y alone, in other stacks: −0.14 V for 0.1 nm of its oxide, and −0.22 V for 0.7 nm (Zheng et al., IEEE Transactions on Electron Devices, 2022).", "limits": "There is no silicon channel, gate metal or fixed charge, and the layer was put at the interface by hand. The potentials have no explicit long-range electrostatics. PET-MAD's energies favour large dipoles more than r²SCAN's do, so it probably exaggerates differences between layers. The slab's free faces can set its gap. The melt's height is fixed by an assumed volume for each oxide, which the added thickness mostly repeats.", "note": "This is one small glass. Its step scatters from glass to glass by 0.6 to 1.2 V, depending on the layer, so only the mean of many is a prediction. A state's shares are as the DFT code divides it among the atoms, and another division would give other shares.", "zero_of_the_shifts": "The blank only adds HfO₂ to HfO₂, which should shift nothing, yet its vacuum step lies 0.26 ± 0.05 V from that of the stack with no layer, for an unknown cause. So the zero of these shifts is unsure by about that much, and those from the blank were mostly more negative than the measured ones.", "threshold_shift_of_all_cells_V": {"mean": -0.419, "standard_error": 0.08, "cells": 128, "mean_from_the_stack_with_no_layer": -0.154}, "r2SCAN": {"vacuum_step_hafnia_less_silica_eV": -0.038, "slab_gap_eV": 2.123, "highest_filled_state_shares": {"O": 0.96, "Si": 0.0, "Hf": 0.04, "Y": 0.0, "Mo": 0.0}, "lowest_empty_state_shares": {"O": 0.38, "Si": 0.01, "Hf": 0.0, "Y": 0.03, "Mo": 0.58}, "threshold_shift_V": -1.016, "largest_force_left_eV_per_angstrom": 0.73, "dopants": {"Mo": {"effective_coordination_number": 4.68, "oxygen_bond_angstrom": 1.846, "share_of_its_oxygens_on_Si": 0.36, "share_of_its_oxygens_on_Hf": 0.18}, "Y": {"effective_coordination_number": 5.35, "oxygen_bond_angstrom": 2.262, "share_of_its_oxygens_on_Si": 0.46, "share_of_its_oxygens_on_Hf": 0.38}}, "Si_O_Si_bridges": 42, "oxygens_on_one_Si": 13, "O_O_bonds": 0}, "structure_from_the_learned_potentials": {"cell_angstrom": [10.5, 10.5, 30.0], "elements": "O Si O O O Si Si Si Si O O Si O O Si O O Si O O O Si O O O O O Si Si Si O O O O O Si O Si O Si O O O Si Si O O O Si Si O O Si O Si O O O O O O Si O O Si O O O O O O Si Hf O O Hf O Hf O Hf O O Hf O Hf O O O O O Hf Hf Hf O O Hf O O O Hf O Hf O Hf O O O O Hf Hf Hf Hf O Hf O O O Hf O O O O O Hf O Hf O O O O Hf O O O O Hf O O O O O Hf O O O Y O Y O O O O Y O Y Mo Y O O O O O O O O Y Mo", "tags": "00010110100001111010110111100011010001011100000110011110100001100101011122221121112222111111222122112222111122111222211221212211111221112122221111111111111111111111111", "positions_angstrom": [[9.705, 2.914, 5.576], [5.353, 4.503, 6.987], [2.316, 9.972, 6.101], [0.832, 5.896, 17.608], [0.91, 6.389, 7.917], [6.257, 5.636, 14.012], [6.679, 3.312, 12.273], [0.956, 6.766, 6.317], [2.495, 8.557, 11.095], [6.154, 0.969, 8.182], [7.594, 1.298, 6.014], [10.492, 2.656, 8.726], [0.578, 3.699, 7.631], [7.856, 8.696, 10.514], [6.067, 5.754, 16.744], [2.012, 9.988, 10.484], [4.301, 1.791, 10.055], [9.18, 1.547, 6.353], [6.048, 4.02, 10.98], [6.654, 5.392, 6.608], [0.255, 4.613, 11.959], [4.836, 1.118, 11.457], [1.204, 1.643, 9.104], [5.534, 10.361, 10.529], [9.301, 6.554, 10.625], [9.899, 4.258, 15.968], [7.776, 6.253, 14.07], [7.882, 5.614, 7.613], [3.874, 9.891, 6.637], [2.011, 6.292, 9.102], [8.285, 3.358, 12.193], [5.198, 5.671, 15.323], [5.508, 2.968, 6.47], [1.584, 7.402, 10.274], [10.183, 0.298, 6.003], [0.75, 9.684, 6.566], [4.953, 0.424, 5.935], [8.055, 7.172, 9.899], [9.308, 1.839, 7.951], [1.922, 4.557, 11.629], [10.48, 2.224, 12.851], [6.268, 4.064, 13.629], [0.666, 5.363, 5.494], [6.073, 1.426, 6.617], [3.725, 6.947, 6.8], [9.153, 5.271, 6.768], [5.13, 4.514, 8.608], [2.102, 4.896, 10.007], [9.822, 3.27, 11.76], [10.303, 4.247, 6.31], [4.221, 5.457, 6.342], [9.889, 3.076, 10.163], [0.842, 0.085, 9.55], [4.295, 0.962, 15.184], [6.308, 4.887, 9.686], [3.804, 10.355, 8.202], [3.759, 0.497, 12.418], [2.442, 7.147, 5.864], [4.506, 8.368, 6.563], [0.769, 9.697, 8.2], [0.193, 8.203, 6.1], [8.898, 9.711, 11.414], [7.911, 0.037, 12.366], [7.91, 7.113, 8.264], [4.909, 0.551, 9.151], [2.048, 8.397, 12.652], [7.689, 4.542, 8.834], [2.333, 3.092, 12.229], [3.37, 6.848, 8.396], [4.02, 8.184, 10.914], [6.568, 6.443, 10.265], [1.512, 2.403, 13.534], [0.913, 6.624, 24.067], [0.904, 2.622, 22.499], [0.912, 5.147, 22.683], [4.411, 1.37, 24.08], [9.575, 1.272, 16.1], [6.257, 9.253, 17.412], [2.662, 5.473, 24.499], [0.867, 2.401, 20.127], [1.065, 6.794, 20.063], [6.082, 9.226, 20.88], [6.16, 4.033, 22.973], [6.163, 0.222, 24.506], [0.909, 1.367, 24.079], [7.909, 10.4, 22.685], [5.781, 4.858, 18.085], [2.454, 3.598, 20.645], [10.344, 6.552, 14.491], [3.418, 3.812, 17.589], [7.221, 5.139, 19.657], [3.992, 0.244, 19.52], [7.911, 6.623, 24.07], [4.407, 7.871, 22.492], [0.911, 10.402, 22.678], [10.415, 5.342, 19.368], [2.659, 2.664, 24.454], [7.906, 2.623, 22.494], [7.582, 9.919, 16.086], [0.972, 8.657, 20.218], [6.163, 7.913, 24.447], [7.91, 1.372, 24.078], [4.412, 10.398, 22.691], [2.661, 4.032, 22.978], [9.824, 1.296, 18.777], [7.309, 2.277, 17.414], [2.128, 0.846, 19.61], [0.488, 9.043, 18.286], [6.16, 9.285, 22.975], [9.66, 9.288, 22.964], [9.44, 10.178, 17.463], [1.802, 4.444, 16.577], [2.698, 9.041, 15.299], [4.411, 6.618, 24.074], [2.654, 7.916, 24.445], [9.653, 2.668, 24.456], [7.906, 7.873, 22.485], [4.081, 4.075, 19.621], [2.427, 6.118, 15.644], [9.662, 5.478, 24.497], [4.41, 5.147, 22.684], [7.861, 9.322, 18.621], [9.661, 7.918, 24.435], [4.514, 7.663, 20.386], [4.407, 2.619, 22.494], [2.659, 9.284, 22.97], [4.956, 0.288, 17.62], [6.361, 6.917, 19.891], [10.035, 3.883, 20.764], [1.709, 3.303, 14.851], [7.854, 8.281, 20.408], [9.662, 0.224, 24.495], [6.161, 5.472, 24.498], [9.642, 9.196, 20.842], [2.895, 9.118, 20.8], [9.181, 2.748, 17.459], [2.656, 0.221, 24.498], [4.703, 2.098, 19.315], [7.91, 5.15, 22.682], [0.913, 7.872, 22.481], [6.158, 2.664, 24.448], [9.659, 4.035, 22.978], [5.94, 4.146, 20.736], [8.804, 6.482, 20.047], [4.464, 8.814, 18.779], [5.256, 2.338, 17.136], [9.904, 10.461, 10.353], [1.057, 7.77, 16.461], [2.401, 5.778, 12.52], [4.714, 9.057, 13.703], [9.091, 6.978, 16.788], [10.191, 9.277, 15.776], [5.851, 8.424, 11.817], [7.394, 5.006, 16.165], [3.451, 7.044, 13.969], [3.428, 10.322, 14.234], [0.202, 6.968, 12.284], [9.747, 8.892, 12.528], [0.713, 3.488, 18.392], [8.684, 4.47, 18.491], [5.445, 6.548, 12.97], [3.734, 6.002, 19.819], [6.133, 7.32, 17.013], [5.953, 1.884, 12.314], [1.828, 0.85, 13.941], [9.059, 10.434, 14.378], [9.047, 5.815, 15.539]]}, "structure_after_r2SCAN": {"cell_angstrom": [10.5, 10.5, 30.0], "elements": "O Si O O O Si Si Si Si O O Si O O Si O O Si O O O Si O O O O O Si Si Si O O O O O Si O Si O Si O O O Si Si O O O Si Si O O Si O Si O O O O O O Si O O Si O O O O O O Si Hf O O Hf O Hf O Hf O O Hf O Hf O O O O O Hf Hf Hf O O Hf O O O Hf O Hf O Hf O O O O Hf Hf Hf Hf O Hf O O O Hf O O O O O Hf O Hf O O O O Hf O O O O Hf O O O O O Hf O O O Y O Y O O O O Y O Y Mo Y O O O O O O O O Y Mo", "tags": "00010110100001111010110111100011010001011100000110011110100001100101011122221121112222111111222122112222111122111222211221212211111221112122221111111111111111111111111", "positions_angstrom": [[9.705, 2.914, 5.576], [5.353, 4.503, 6.987], [2.316, 9.972, 6.101], [0.195, 6.118, 16.983], [0.91, 6.389, 7.917], [6.475, 5.701, 14.069], [6.63, 3.351, 12.246], [0.956, 6.766, 6.317], [2.493, 8.55, 11.121], [6.154, 0.969, 8.182], [7.594, 1.298, 6.014], [10.492, 2.656, 8.726], [0.578, 3.699, 7.631], [7.81, 8.711, 10.401], [5.708, 5.961, 16.479], [1.97, 9.965, 10.486], [4.292, 1.829, 9.994], [9.18, 1.547, 6.353], [5.969, 4.028, 10.956], [6.654, 5.392, 6.608], [0.224, 4.664, 11.966], [4.774, 1.189, 11.429], [1.204, 1.643, 9.104], [5.501, 10.41, 10.543], [9.275, 6.577, 10.621], [9.612, 4.358, 15.581], [8.072, 6.239, 13.774], [7.882, 5.614, 7.613], [3.874, 9.891, 6.637], [2.011, 6.292, 9.102], [8.222, 3.324, 12.05], [4.908, 5.547, 15.126], [5.508, 2.968, 6.47], [1.604, 7.396, 10.276], [10.183, 0.298, 6.003], [0.75, 9.684, 6.566], [4.953, 0.424, 5.935], [8.025, 7.163, 9.887], [9.308, 1.839, 7.951], [1.89, 4.593, 11.605], [10.388, 2.242, 12.76], [6.346, 4.154, 13.581], [0.666, 5.363, 5.494], [6.073, 1.426, 6.617], [3.725, 6.947, 6.8], [9.153, 5.271, 6.768], [5.13, 4.514, 8.608], [2.074, 4.896, 9.981], [9.773, 3.347, 11.707], [10.303, 4.247, 6.31], [4.221, 5.457, 6.342], [9.905, 3.166, 10.119], [0.836, 0.092, 9.54], [4.204, 1.203, 14.998], [6.3, 4.894, 9.682], [3.804, 10.355, 8.202], [3.641, 0.558, 12.31], [2.442, 7.147, 5.864], [4.506, 8.368, 6.563], [0.769, 9.697, 8.2], [0.193, 8.203, 6.1], [8.833, 9.753, 11.246], [7.772, 0.031, 12.162], [7.91, 7.113, 8.264], [4.909, 0.551, 9.151], [2.014, 8.409, 12.663], [7.689, 4.542, 8.834], [2.259, 3.088, 12.122], [3.37, 6.848, 8.396], [4.041, 8.215, 11.012], [6.554, 6.435, 10.252], [1.423, 2.447, 13.423], [0.476, 6.955, 23.554], [0.467, 2.952, 21.986], [0.475, 5.478, 22.17], [3.973, 1.701, 23.567], [9.403, 1.52, 15.82], [6.036, 9.502, 16.808], [2.225, 5.804, 23.987], [0.566, 2.625, 19.758], [0.897, 7.062, 19.403], [5.596, 9.62, 20.307], [5.723, 4.364, 22.46], [5.725, 0.552, 23.993], [0.472, 1.698, 23.566], [7.471, 10.731, 22.172], [5.626, 5.044, 17.799], [2.032, 4.026, 20.254], [10.405, 6.932, 14.532], [3.142, 4.011, 17.326], [7.047, 5.392, 19.398], [3.843, 0.452, 19.214], [7.474, 6.954, 23.557], [3.97, 8.201, 21.979], [0.473, 10.733, 22.165], [10.106, 5.624, 18.959], [2.222, 2.994, 23.941], [7.469, 2.954, 21.981], [7.396, 10.151, 15.561], [0.597, 8.869, 19.876], [5.726, 8.244, 23.934], [7.473, 1.702, 23.565], [3.974, 10.729, 22.178], [2.223, 4.362, 22.465], [9.589, 1.587, 18.467], [7.078, 2.578, 16.98], [1.963, 1.273, 19.364], [0.265, 9.42, 17.968], [5.723, 9.616, 22.462], [9.222, 9.618, 22.451], [9.22, 10.442, 17.134], [1.574, 4.64, 16.292], [2.676, 9.263, 15.289], [3.974, 6.948, 23.562], [2.217, 8.247, 23.932], [9.216, 2.998, 23.943], [7.469, 8.204, 21.972], [3.787, 4.275, 19.343], [2.345, 6.342, 15.59], [9.224, 5.809, 23.984], [3.973, 5.478, 22.171], [7.534, 9.6, 18.13], [9.224, 8.249, 23.922], [4.116, 7.892, 19.84], [3.97, 2.95, 21.982], [2.222, 9.615, 22.457], [4.925, 0.54, 17.388], [6.04, 7.144, 19.57], [9.475, 4.222, 20.295], [1.585, 3.427, 14.675], [7.452, 8.603, 19.91], [9.225, 0.554, 23.982], [5.724, 5.802, 23.985], [9.23, 9.502, 20.353], [2.491, 9.39, 20.334], [8.929, 3.032, 17.101], [2.219, 0.552, 23.986], [4.475, 2.349, 18.977], [7.473, 5.481, 22.169], [0.476, 8.203, 21.968], [5.72, 2.995, 23.936], [9.222, 4.366, 22.466], [5.624, 4.433, 20.348], [8.551, 6.859, 19.626], [3.951, 9.058, 18.278], [5.006, 2.624, 16.822], [9.843, 10.538, 10.23], [0.987, 8.1, 16.283], [2.432, 5.776, 12.496], [4.714, 9.228, 13.714], [8.606, 7.46, 16.527], [10.089, 9.55, 15.507], [5.907, 8.552, 11.894], [7.107, 5.49, 15.687], [3.518, 7.054, 13.921], [3.372, 10.456, 14.149], [0.113, 7.024, 12.322], [9.728, 9.001, 12.351], [0.44, 3.818, 18.043], [8.375, 4.879, 17.973], [5.681, 6.757, 13.115], [3.465, 6.223, 19.186], [5.653, 7.546, 16.623], [5.856, 1.944, 12.338], [1.72, 0.914, 13.854], [9.039, 10.705, 14.079], [9.055, 6.152, 15.481]]}, "run_times": ["melt and quench of 2 cells with the learned potential PET-MAD, 64 runs (167 atoms): 3,238 to 5,527 s each on 4 vCPUs (AMD EPYC, Intel Xeon).", "r²SCAN relaxation, 128 runs (167 atoms): 131 to 953 s each on 16 vCPUs (AMD EPYC, Intel Xeon).", "HSE06 single point, 4 runs (167 atoms): 482 to 805 s each on 16 vCPUs (AMD EPYC, Intel Xeon)."]}